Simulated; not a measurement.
{"material": "amorphous Ta₀.₆Dy₀.₄O₂.₁ on 4H-SiC", "family": "amorphous insulators on GaN and silicon carbide", "design": {"channel": "4H-SiC", "host": "Ta", "guest": "Dy", "share": 0.4, "nitrogen": 0}, "what": "one cell of amorphous Ta₀.₆Dy₀.₄O₂.₁", "formula": "Dy12Ta18O63", "method": "Quenched from the melt with the learned potential PET-MAD, which also gave the vibrations, and relaxed with its cell in r²SCAN (our DFT code). The gap with vibrations is from one snapshot, so its difference from the gap at rest is noisy. A gap is at Γ. It passes over one filled level for every 20 anions, and up to as many empty ones that are spread over fewer than ten atoms. The optical permittivity is from r²SCAN in VASP.", "check_against_measurements": {"summary": "Barriers for holes were compared with 18 photoemission values from three groups, mostly of simple oxides on GaN. A change of insulator within one group's values was 0.63 eV off, against 1.03 eV for predicting no change, but among the metal oxides alone it was hardly better than predicting no change. Barriers for electrons failed the same check (1.6 eV off, no better than no change), and oxynitrides, the interface's own dipole and the other properties are unchecked.", "properties": {"barrier for holes": {"bar": "missed, with an error in a change of 0.63 eV, where 0.5 was allowed and predicting no change gives 1.03", "least_change_taken_as_resolved": "0.65 eV"}}, "failed": {"barrier for electrons": "an error in a change of 1.63 eV, against a bar of 0.50 and 1.60 for predicting no change"}}, "known_limit": "Against 12 measured cases on GaN and SiC, ten of this method's conduction edges were within about 0.8 eV, as often high as low. MgO's was about 3 eV too low, and that of an oxide of Al and Ti 1.5 eV too high. So a change in the barrier for electrons between insulators was no better than predicting none. Where our DFT code holds a lanthanide's 4f shell in the core, it uses pslibrary's PAW files with an added f projector. That projector was set by agreement with VASP, so a repeat in VASP isn't wholly independent.", "caveats": ["The learned potential treated Dy as Y. DFT has Dy with its 4f shell in the core, so the edges leave out any 4f levels.", "By our own rule, a cell is partly crystallised if its cations' strongest Bragg peak is over half a perfect crystal's. Glassy ones have 0.15 to 0.4 of it, and some lie between.", "The hybrid's gaps of these glasses can miss those of real films by about 2 eV either way. Silica's is 9.9 eV against a measured 8.9 (Afanas'ev and Stesmans, 2000), and MgO's barriers on GaN are 2.3 eV for holes and 0.1 for electrons, against a measured 1.2 and 2.8 (Supardan and colleagues, 2019)."], "quench_ps": 14.1, "partly_crystallised": false, "density_g_cm3": 7.581, "optical_permittivity_zz": 3.813, "gap_ev": {"r2scan": 4.342, "hse06": 5.434, "dielectric_dependent_pbe0": 6.318, "dielectric_dependent_pbe0_with_vibrations": 5.904}, "cations": {"Dy": {"anions_around": 6.75, "median_bond_angstrom": 2.294}, "Ta": {"anions_around": 5.444, "median_bond_angstrom": 1.954}}, "largest_force_left_ev_angstrom": 0.02, "structure_from_learned_potential": {"lattice_angstrom": [[11.128, 0.0, 0.0], [0.0, 11.128, 0.0], [0.0, 0.0, 11.128]], "sites_fractional": [["O", 0.2097, 0.3618, 0.3968], ["O", 0.5346, 0.8049, 0.4101], ["O", 0.6939, 0.6634, 0.7543], ["Ta", 0.2242, 0.3798, 0.9795], ["Ta", 0.7616, 0.8316, 0.7656], ["Ta", 0.1078, 0.9538, 0.3253], ["O", 0.6474, 0.0049, 0.3984], ["O", 0.6134, 0.2868, 0.499], ["Dy", 0.0132, 0.4439, 0.4405], ["O", 0.6756, 0.1893, 0.2761], ["O", 0.2179, 0.0791, 0.7653], ["Ta", 0.3217, 0.2259, 0.7501], ["Dy", 0.231, 0.6921, 0.2955], ["Dy", 0.0485, 0.1439, 0.1052], ["O", 0.6239, 0.4104, 0.279], ["O", 0.8951, 0.4622, 0.1639], ["O", 0.9364, 0.9951, 0.4162], ["Ta", 0.2263, 0.1842, 0.4251], ["O", 0.8227, 0.0617, 0.06], ["O", 0.3757, 0.5267, 0.2762], ["Dy", 0.5333, 0.5127, 0.7367], ["O", 0.9487, 0.2478, 0.9732], ["O", 0.7374, 0.8033, 0.9321], ["O", 0.8659, 0.5069, 0.8304], ["O", 0.0759, 0.9888, 0.9588], ["O", 0.9916, 0.9597, 0.1948], ["O", 0.7204, 0.8487, 0.2142], ["Dy", 0.3266, 0.839, 0.0642], ["O", 0.0795, 0.4823, 0.9737], ["O", 0.7956, 0.1344, 0.5797], ["O", 0.4469, 0.755, 0.1881], ["O", 0.8966, 0.9282, 0.824], ["O", 0.819, 0.3985, 0.3972], ["O", 0.5219, 0.0739, 0.5552], ["O", 0.1673, 0.3022, 0.1112], ["Ta", 0.6043, 0.7362, 0.2545], ["Dy", 0.7415, 0.6043, 0.9597], ["Dy", 0.9022, 0.8839, 0.0193], ["O", 0.6676, 0.6225, 0.3805], ["O", 0.4434, 0.1101, 0.8019], ["O", 0.0088, 0.9476, 0.6249], ["Ta", 0.3412, 0.7836, 0.7405], ["O", 0.9185, 0.685, 0.0596], ["Ta", 0.9537, 0.1057, 0.5626], ["Ta", 0.8496, 0.5656, 0.6687], ["O", 0.2478, 0.5934, 0.4747], ["O", 0.1782, 0.8379, 0.7597], ["O", 0.1678, 0.6886, 0.1036], ["O", 0.1873, 0.0245, 0.4713], ["O", 0.7807, 0.254, 0.8077], ["O", 0.7382, 0.8295, 0.5622], ["Ta", 0.5857, 0.9048, 0.5353], ["Dy", 0.9804, 0.3392, 0.8015], ["O", 0.3955, 0.1904, 0.3667], ["O", 0.0801, 0.5574, 0.2771], ["O", 0.4882, 0.2609, 0.0923], ["O", 0.6491, 0.9524, 0.721], ["O", 0.463, 0.325, 0.7309], ["O", 0.1897, 0.3419, 0.8029], ["O", 0.1545, 0.1248, 0.2751], ["O", 0.4082, 0.0124, 0.0681], ["Dy", 0.9313, 0.8008, 0.5138], ["O", 0.9652, 0.436, 0.6335], ["O", 0.9032, 0.2165, 0.2326], ["Dy", 0.5157, 0.455, 0.1022], ["O", 0.9035, 0.73, 0.7024], ["O", 0.0447, 0.2286, 0.481], ["O", 0.6418, 0.6156, 0.1382], ["O", 0.3398, 0.4865, 0.0191], ["O", 0.7208, 0.3312, 0.0664], ["O", 0.489, 0.4814, 0.5085], ["Ta", 0.3399, 0.4708, 0.4242], ["O", 0.4417, 0.8521, 0.6249], ["Ta", 0.7796, 0.2054, 0.9699], ["O", 0.404, 0.8128, 0.8873], ["Ta", 0.7937, 0.3435, 0.2299], ["O", 0.3174, 0.2312, 0.9365], ["O", 0.0018, 0.1451, 0.7272], ["O", 0.9104, 0.6072, 0.5045], ["O", 0.5829, 0.4996, 0.9212], ["Ta", 0.4627, 0.1407, 0.9836], ["Ta", 0.5617, 0.1625, 0.4051], ["Ta", 0.6561, 0.4671, 0.4397], ["Dy", 0.7984, 0.0309, 0.2675], ["O", 0.2354, 0.888, 0.2386], ["Dy", 0.6244, 0.16, 0.7122], ["O", 0.3685, 0.6222, 0.7249], ["O", 0.6285, 0.1246, 0.9288], ["O", 0.0881, 0.7964, 0.3927], ["O", 0.7055, 0.4849, 0.6104], ["Ta", 0.0818, 0.9862, 0.7852], ["O", 0.2838, 0.2296, 0.5833], ["Ta", 0.035, 0.5769, 0.111]]}, "structure_after_r2scan": {"lattice_angstrom": [[10.677, -0.1, 0.282], [-0.1, 11.272, -0.1], [0.282, -0.1, 11.321]], "sites_fractional": [["O", 0.2223, 0.3641, 0.3962], ["O", 0.535, 0.8035, 0.4094], ["O", 0.6891, 0.6591, 0.7597], ["Ta", 0.2226, 0.3799, 0.9823], ["Ta", 0.752, 0.8295, 0.7696], ["Ta", 0.1113, 0.9598, 0.316], ["O", 0.6504, 0.003, 0.403], ["O", 0.6122, 0.2968, 0.5016], ["Dy", 0.0245, 0.4527, 0.4401], ["O", 0.6828, 0.1901, 0.2872], ["O", 0.2223, 0.0665, 0.7444], ["Ta", 0.3132, 0.2213, 0.7469], ["Dy", 0.2363, 0.6973, 0.2926], ["Dy", 0.0709, 0.1461, 0.0948], ["O", 0.6253, 0.4094, 0.286], ["O", 0.8957, 0.4626, 0.1565], ["O", 0.9343, 0.996, 0.4123], ["Ta", 0.2266, 0.1874, 0.4247], ["O", 0.8151, 0.0589, 0.0613], ["O", 0.3875, 0.5377, 0.2798], ["Dy", 0.5314, 0.5065, 0.7473], ["O", 0.9592, 0.2424, 0.9675], ["O", 0.7283, 0.8005, 0.9349], ["O", 0.8703, 0.5096, 0.8278], ["O", 0.0721, 0.9925, 0.9479], ["O", 0.9992, 0.9666, 0.1864], ["O", 0.7329, 0.8459, 0.2119], ["Dy", 0.3409, 0.8276, 0.0619], ["O", 0.0839, 0.4885, 0.9696], ["O", 0.7903, 0.133, 0.5816], ["O", 0.4543, 0.7546, 0.1909], ["O", 0.8871, 0.931, 0.8255], ["O", 0.8299, 0.4009, 0.3918], ["O", 0.5218, 0.0737, 0.5675], ["O", 0.1575, 0.3256, 0.1225], ["Ta", 0.6128, 0.7321, 0.2569], ["Dy", 0.7452, 0.6067, 0.9593], ["Dy", 0.8978, 0.885, 0.0195], ["O", 0.6755, 0.622, 0.379], ["O", 0.4353, 0.1107, 0.8097], ["O", 0.0002, 0.9464, 0.6211], ["Ta", 0.3308, 0.7737, 0.7403], ["O", 0.9235, 0.6884, 0.0582], ["Ta", 0.9553, 0.1038, 0.5595], ["Ta", 0.854, 0.5685, 0.6701], ["O", 0.2307, 0.5968, 0.4718], ["O", 0.1617, 0.8285, 0.7586], ["O", 0.1812, 0.6896, 0.1027], ["O", 0.1768, 0.031, 0.4674], ["O", 0.7831, 0.2526, 0.8157], ["O", 0.7297, 0.824, 0.5676], ["Ta", 0.5812, 0.9038, 0.5356], ["Dy", 0.9798, 0.341, 0.7961], ["O", 0.4037, 0.182, 0.3697], ["O", 0.0775, 0.5655, 0.2734], ["O", 0.4615, 0.2651, 0.086], ["O", 0.6407, 0.9488, 0.7275], ["O", 0.4659, 0.3173, 0.7382], ["O", 0.1945, 0.344, 0.8023], ["O", 0.1675, 0.1282, 0.2709], ["O", 0.3932, 0.011, 0.0673], ["Dy", 0.9292, 0.8015, 0.511], ["O", 0.9755, 0.4417, 0.6318], ["O", 0.9136, 0.2164, 0.2213], ["Dy", 0.5185, 0.45, 0.1084], ["O", 0.9021, 0.7345, 0.7], ["O", 0.0429, 0.2325, 0.4778], ["O", 0.6495, 0.6106, 0.1417], ["O", 0.346, 0.4845, 0.0148], ["O", 0.7167, 0.3209, 0.0751], ["O", 0.4881, 0.4921, 0.5146], ["Ta", 0.3426, 0.4844, 0.4263], ["O", 0.4288, 0.8462, 0.6208], ["Ta", 0.782, 0.2002, 0.9748], ["O", 0.4017, 0.8121, 0.8774], ["Ta", 0.7994, 0.3403, 0.2303], ["O", 0.2772, 0.21, 0.9416], ["O", 0.0036, 0.1452, 0.7186], ["O", 0.9154, 0.6088, 0.5073], ["O", 0.5876, 0.4935, 0.9266], ["Ta", 0.4436, 0.1395, 0.9834], ["Ta", 0.5672, 0.162, 0.4213], ["Ta", 0.6625, 0.4699, 0.4422], ["Dy", 0.8035, 0.0327, 0.2656], ["O", 0.2453, 0.8894, 0.2331], ["Dy", 0.6252, 0.1534, 0.7252], ["O", 0.362, 0.6145, 0.7282], ["O", 0.6212, 0.1254, 0.9345], ["O", 0.0878, 0.8045, 0.3841], ["O", 0.7077, 0.4869, 0.6115], ["Ta", 0.0756, 0.9821, 0.7778], ["O", 0.2822, 0.2303, 0.5832], ["Ta", 0.0374, 0.5802, 0.11]]}, "run_times": ["r²SCAN and HSE06 on the channel's crystal in our DFT code (8 atoms): 8 s on 16 vCPUs (Intel Xeon).", "melt, quench and vibrations of the glass with PET-MAD, 6 runs (93 atoms): 1,343 to 2,155 s each on 4 vCPUs (AMD EPYC).", "r²SCAN relaxation of the glass in our DFT code, 6 runs (93 atoms): 147 to 464 s each on 16 vCPUs (AMD EPYC, Intel Xeon).", "levels of the glass in our DFT code, once with HSE06 and twice with dielectric-dependent PBE0, 6 runs (93 atoms): 203 to 456 s each on 16 vCPUs (AMD EPYC, Intel Xeon).", "melt and quench of the insulator on the channel with PET-MAD, 10 runs (273 atoms): 717 to 4,980 s each on 16 vCPUs (AMD EPYC, Intel Xeon).", "r²SCAN relaxation of the stack in our DFT code, 10 runs (369 atoms): 202 to 320 s each on 16 vCPUs (AMD EPYC)."]}